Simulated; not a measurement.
{"formula": "Ca5Pb9MnSi9O33", "space_group": "P-6", "property": "electric field gradients and quadrupole couplings", "method": {"name": "r²SCAN+U (U = 1.7 eV on Mn)", "program": "dft", "known_error": "In our tests on 74 crystals, none a known magnet or with a U, 83 quadrupole couplings lay typically 10% from the measured ones, but small ones can be far off, and in four salts with nearly degenerate d orbitals Fe's Mössbauer splittings were mostly 1.6 to 3 times too large."}, "notes": ["The gradients are for atoms at rest. Vzz is the tensor's principal value of largest size. A coupling is the size of eQVzz/h, for the isotope's tabulated quadrupole moment Q (Stone, IAEA, INDC(NDS)-0833, 2021). A site's number counts its element's sites in the structure's order.", "Spin–orbit coupling is left out, which can move the gradients at and beside Pb. In our tests it moved some heavy elements' by next to nothing, and Bi's in Bi₂Se₃ by over half.", "We haven't compared a gradient at Pb1 and Pb2 with measurement, so the known error doesn't cover it.", "The gradients are those of the magnetic state, whose order, uneven filling of the orbitals or slight distortion can give a site a gradient or an asymmetry that the structure's symmetry forbids. Where it makes a site's atoms differ, the largest is given. An NQR line leaves out the hyperfine field of that order, which would split it.", "The remaining notes are on the crystal's structure and ground state.", "In our tests on oxides of divalent Mn or Ni, the gap in r²SCAN with a U was mostly too narrow, by up to 1.8 eV.", "With spin–orbit coupling a gap in r²SCAN+U is usually too narrow, so it needn't be nearer the real one than the gap without.", "r²SCAN+U can choose the wrong magnetic order, or give one to a crystal that really has none."], "caution": "Some of these results are doubtful; see the notes after them.", "structure": {"cell": {"a": 9.834, "c": 10.154}, "sites": [["Ca", "1a", 0, 0, 0], ["Ca", "2g", 0, 0, 0.3387], ["Ca", "2h", "1/3", "2/3", 0.3217], ["Pb", "3k", 0.4159, 0.07, 0.5], ["Pb", "6l", 0.3984, 0.3324, 0.1768], ["Mn", "1c", "1/3", "2/3", 0], ["Si", "3k", 0.0771, 0.7191, 0.5], ["Si", "6l", 0.0505, 0.3115, 0.1487], ["O", "3j", 0.2921, 0.0352, 0], ["O", "3k", 0.0092, 0.8361, 0.5], ["O", "3k", 0.1914, 0.4609, 0.5], ["O", "6l", 0.02, 0.5974, 0.3746], ["O", "6l", 0.0699, 0.87, 0.1687], ["O", "6l", 0.1805, 0.4932, 0.151], ["O", "6l", 0.3511, 0.0912, 0.2545]], "relaxed_in": "r²SCAN+U (U = 1.7 eV on Mn)", "starting_structure": "a calculated one from the Materials Project"}, "values": {"sites": {"Ca1": {"Vzz_1e21_V_per_m2": -2.92, "asymmetry": 0.0, "isotope": "43Ca", "quadrupole_coupling_size_MHz": 2.88, "highest_NQR_line_MHz": 0.616}, "Ca2": {"Vzz_1e21_V_per_m2": -3.94, "asymmetry": 0.0, "isotope": "43Ca", "quadrupole_coupling_size_MHz": 3.88, "highest_NQR_line_MHz": 0.832}, "Ca3": {"Vzz_1e21_V_per_m2": -2.98, "asymmetry": 0.0, "isotope": "43Ca", "quadrupole_coupling_size_MHz": 2.94, "highest_NQR_line_MHz": 0.63}, "Pb1": {"Vzz_1e21_V_per_m2": -36.7, "asymmetry": 0.29}, "Pb2": {"Vzz_1e21_V_per_m2": -35.3, "asymmetry": 0.53}, "Mn": {"Vzz_1e21_V_per_m2": -3.9, "asymmetry": 0.0, "Vzz_axis": "along c", "isotope": "55Mn", "quadrupole_coupling_size_MHz": 31.2, "highest_NQR_line_MHz": 9.35}, "Si1": {"Vzz_1e21_V_per_m2": -2.51, "asymmetry": 0.39}, "Si2": {"Vzz_1e21_V_per_m2": 3.26, "asymmetry": 0.83}, "O1": {"Vzz_1e21_V_per_m2": 6.85, "asymmetry": 0.45, "isotope": "17O", "quadrupole_coupling_size_MHz": 4.24, "highest_NQR_line_MHz": 1.23}, "O2": {"Vzz_1e21_V_per_m2": 3.43, "asymmetry": 0.06, "isotope": "17O", "quadrupole_coupling_size_MHz": 2.12, "highest_NQR_line_MHz": 0.636}, "O3": {"Vzz_1e21_V_per_m2": 4.26, "asymmetry": 0.96, "isotope": "17O", "quadrupole_coupling_size_MHz": 2.64, "highest_NQR_line_MHz": 0.703}, "O4": {"Vzz_1e21_V_per_m2": 4.72, "asymmetry": 0.78, "isotope": "17O", "quadrupole_coupling_size_MHz": 2.92, "highest_NQR_line_MHz": 0.801}, "O5": {"Vzz_1e21_V_per_m2": 4.06, "asymmetry": 0.8, "isotope": "17O", "quadrupole_coupling_size_MHz": 2.52, "highest_NQR_line_MHz": 0.687}, "O6": {"Vzz_1e21_V_per_m2": 3.96, "asymmetry": 0.19, "isotope": "17O", "quadrupole_coupling_size_MHz": 2.45, "highest_NQR_line_MHz": 0.73}, "O7": {"Vzz_1e21_V_per_m2": -4.3, "asymmetry": 0.91, "isotope": "17O", "quadrupole_coupling_size_MHz": 2.66, "highest_NQR_line_MHz": 0.715}}}, "ground_state": {"method": "r²SCAN+U", "program": "dft", "energy_above_hull_meV_per_atom": 0, "magnetic_order": "ferromagnetic", "kind_of_order_is_decided_in_this_method": false}, "notes_on_the_results": {"notes": ["By Löwdin's projections, Mn's d orbitals hold 5.19 electrons, and dxy + dx²−y² − (dxz + dyz)/2 − dz² is −0.02, with z along the axis of Vzz. These counts move charge from anions to cations, so they compare only between sites with like neighbours, and to about 0.03 electron. A positive imbalance makes Vzz more positive, but uneven p orbitals, which aren't counted, often outweigh it.", "Where the asymmetry is near 1, Vzz's sign and axis say little.", "The remaining notes are on the crystal's structure and ground state.", "The magnetic order is undecided, since the lowest states are too close to rank with confidence. The spins lie 9.8 Å or more apart and hardly couple, so they would be paramagnetic at all but the lowest temperatures.", "The ground state's band edges weren't searched for again with spin–orbit coupling, so its gap with that may be too wide."]}, "run_times": {"this_property": ["r²SCAN+U single point with electric field gradients (57 atoms, 4×4×4 k-mesh, spin-polarised): 1.7 min on 16 vCPUs (AMD EPYC).", "r²SCAN+U single point (57 atoms, 4×4×4 k-mesh, spin-polarised): 2.6 min on 16 vCPUs (AMD EPYC).", "Together these used 69 vCPU-minutes."]}}